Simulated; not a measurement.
{"material": "amorphous SiO₂/largely crystalline HfO₂ with an oxide layer of 50% Gd and 50% Yb", "family": "dipole layers between amorphous silica and largely crystalline hafnia", "design": {"dopant": "Gd", "codopant": "Yb", "share": 50}, "added_cations_1e14_per_cm2": {"Gd": 3.63, "Yb": 3.63}, "method": "Learned potentials made this structure. NEP89 quenched the two films, and PET-MAD relaxed them, and then, with every mass set to 25 u, melted the middle of the stack at 5000 K, held it at 3200 K for 4.5 ps, cooled it to 1400 K in 9 ps and then to 100 K, and relaxed it. r²SCAN in VASP at 420 eV (PAW, Γ point, dipole correction) then relaxed it for up to 12 steps, towards 0.12 eV/Å. Atoms tagged 0 stayed where the potentials put them, and those tagged 2 moved as one body. A threshold shift is the vacuum step of a blank, which is the same stack with a layer of HfO₂, less this stack's. The learned potential is poor for open 4f shells, so it melted Y in place of Gd, and only the DFT relaxation tells the two apart. There Gd is trivalent, with its 4f electrons held in the core, so their levels are left out of the gap. The learned potential is poor for open 4f shells, so it melted Lu in place of Yb, and only the DFT relaxation tells the two apart. There Yb is trivalent, with its 4f electrons held in the core, so their levels are left out of the gap. Our DFT code has no PAW file of Eu, Gd or Yb with 4f in the core, so VASP calculated these cells. The undoped ones are our DFT code's.", "check_against_measurements": "This method missed its check: for six elements, differences between mean shifts were 0.32 V off, where 0.25 was allowed and predicting no change gives 0.44. That supports a large change's direction, and not its size. The other quantities are unchecked. Measured with Gd alone, in other stacks: about −0.35 V from a cap of unknown dose, though +0.11 V without the gate's silicon overlayer (Caraveo-Frescas et al., Applied Physics Letters, 2012). No measured shift was compared for Yb.", "limits": "There is no silicon channel, gate metal or fixed charge, and the layer was put at the interface by hand. The potentials have no explicit long-range electrostatics. PET-MAD's energies favour large dipoles more than r²SCAN's do, so it probably exaggerates differences between layers. The slab's free faces can set its gap. The melt's height is fixed by an assumed volume for each oxide, which the added thickness mostly repeats.", "note": "This is one small glass. Its step scatters from glass to glass by 0.6 to 1.2 V, depending on the layer, so only the mean of many is a prediction. A state's shares are of its weight inside VASP's PAW spheres, and another division would give other shares.", "zero_of_the_shifts": "The blank only adds HfO₂ to HfO₂, which should shift nothing, yet its vacuum step lies 0.26 ± 0.05 V from that of the stack with no layer, for an unknown cause. So the zero of these shifts is unsure by about that much, and those from the blank were mostly more negative than the measured ones.", "threshold_shift_of_all_cells_V": {"mean": -0.424, "standard_error": 0.083, "cells": 128, "mean_from_the_stack_with_no_layer": -0.159}, "r2SCAN": {"vacuum_step_hafnia_less_silica_eV": -1.161, "slab_gap_eV": 3.404, "highest_filled_state_shares": {"O": 0.88, "Si": 0.0, "Hf": 0.01, "Yb": 0.0, "Gd": 0.1}, "lowest_empty_state_shares": {"O": 0.18, "Si": 0.0, "Hf": 0.82, "Yb": 0.0, "Gd": 0.0}, "threshold_shift_V": 0.07, "largest_force_left_eV_per_angstrom": 0.103, "dopants": {"Gd": {"effective_coordination_number": 4.99, "oxygen_bond_angstrom": 2.268, "share_of_its_oxygens_on_Si": 0.5, "share_of_its_oxygens_on_Hf": 0.44}, "Yb": {"effective_coordination_number": 5.3, "oxygen_bond_angstrom": 2.2, "share_of_its_oxygens_on_Si": 0.67, "share_of_its_oxygens_on_Hf": 0.43}}, "Si_O_Si_bridges": 40, "oxygens_on_one_Si": 15, "O_O_bonds": 0}, "structure_from_the_learned_potentials": {"cell_angstrom": [10.5, 10.5, 29.0], "elements": "O O O Si O O Si Si O O O O O O Si O O Si Si O O O Si O O Si Si Si Si O O O Si Si O O O O O O O O O Si O Si O O O O O O Si Si Si O Si O Si O Si O O Si O Si Si O O O O O O O Hf Hf O O O Hf O O O Hf O Hf Hf O O O O Hf O Hf O O Hf O Hf O Hf O O Hf O Hf O O O O O O Hf O O O O Hf Hf Hf O O O O O Hf O Hf O O O Hf Hf Hf O O Hf O Hf O O O O O Yb O Yb O O Gd Yb O O O O O Gd O Gd O Yb O O Gd", "tags": "01010100010011000111100111110000001010000111001100110011100000001111001121211112211112222111111121111222212212222111221122211112121121122122112111111111111111111111", "positions_angstrom": [[1.491, 1.993, 8.724], [2.303, 4.136, 10.242], [9.067, 2.102, 5.218], [3.102, 8.024, 14.0], [9.126, 8.83, 7.376], [3.415, 1.012, 13.389], [10.117, 4.784, 8.1], [3.852, 3.66, 6.387], [1.049, 8.034, 7.442], [5.113, 8.664, 9.97], [8.272, 7.332, 5.375], [5.706, 0.946, 7.945], [7.264, 2.241, 9.494], [0.416, 10.138, 8.9], [5.2, 6.271, 7.001], [8.322, 10.027, 5.18], [3.523, 3.583, 7.947], [0.85, 0.856, 9.886], [0.517, 5.163, 13.048], [0.966, 4.088, 16.914], [9.896, 8.662, 12.464], [2.605, 4.09, 5.474], [10.39, 8.672, 8.378], [0.84, 6.441, 11.942], [8.898, 6.448, 11.489], [6.816, 3.08, 10.798], [6.158, 9.562, 10.846], [9.104, 4.938, 10.958], [1.323, 4.971, 5.849], [8.034, 4.657, 5.572], [4.728, 7.453, 5.996], [4.507, 6.543, 8.449], [7.152, 0.854, 8.696], [3.943, 8.838, 6.291], [2.751, 7.541, 10.049], [4.949, 4.838, 6.297], [10.112, 4.807, 9.683], [9.481, 3.463, 7.396], [6.614, 1.457, 5.499], [8.233, 0.871, 7.477], [0.058, 4.29, 5.11], [7.249, 10.093, 9.687], [2.09, 4.602, 13.089], [3.975, 7.968, 9.121], [1.112, 4.947, 7.477], [1.286, 8.006, 5.83], [10.168, 1.52, 10.706], [2.077, 0.458, 10.943], [4.82, 10.1, 5.865], [6.773, 6.34, 7.262], [5.828, 5.602, 16.296], [10.235, 7.84, 9.784], [9.26, 3.594, 5.778], [5.319, 1.043, 6.354], [2.37, 3.281, 8.967], [9.984, 4.176, 12.174], [2.251, 0.235, 12.579], [9.29, 6.03, 7.46], [9.034, 8.709, 5.751], [0.013, 8.662, 5.102], [8.076, 6.075, 6.379], [2.578, 8.879, 5.441], [1.52, 6.485, 5.352], [8.101, 0.973, 5.854], [6.834, 8.548, 11.881], [3.379, 5.121, 14.01], [10.108, 7.54, 11.379], [7.417, 2.418, 12.17], [3.565, 8.89, 7.87], [4.25, 2.17, 5.958], [5.482, 0.303, 11.578], [5.262, 3.325, 11.08], [6.808, 5.363, 23.192], [9.468, 10.38, 16.326], [4.096, 5.6, 23.292], [1.636, 8.202, 18.874], [2.052, 10.291, 15.993], [2.227, 4.032, 19.92], [5.857, 1.779, 14.995], [4.212, 1.697, 23.331], [8.12, 0.248, 23.334], [0.184, 7.273, 20.055], [3.311, 2.397, 16.311], [4.187, 10.387, 19.274], [7.09, 9.377, 15.86], [6.877, 7.29, 22.506], [1.314, 3.556, 21.723], [5.174, 7.313, 23.725], [10.394, 3.48, 23.311], [0.368, 2.027, 18.282], [3.522, 8.903, 18.144], [9.715, 3.12, 16.947], [5.292, 0.785, 17.636], [2.335, 2.915, 18.042], [8.329, 1.274, 20.836], [1.785, 7.594, 14.831], [9.47, 9.07, 23.127], [2.509, 6.495, 17.929], [6.836, 5.233, 17.983], [3.061, 1.435, 19.193], [9.802, 0.72, 19.372], [7.936, 8.048, 23.898], [8.223, 6.173, 21.361], [9.086, 5.1, 22.886], [5.603, 1.947, 21.898], [6.578, 1.924, 18.714], [2.626, 2.106, 22.25], [4.806, 5.387, 21.477], [0.273, 7.94, 17.438], [2.242, 5.012, 22.729], [2.891, 10.489, 23.491], [8.395, 9.004, 21.417], [6.298, 3.868, 21.744], [3.991, 4.166, 17.993], [3.376, 9.802, 21.115], [6.604, 3.795, 19.772], [10.169, 6.76, 23.372], [4.085, 8.927, 22.961], [4.846, 3.641, 16.034], [8.686, 8.624, 16.898], [4.543, 3.647, 23.806], [5.404, 0.008, 23.452], [7.931, 3.287, 22.79], [9.036, 2.42, 15.198], [3.191, 5.427, 15.57], [8.827, 7.656, 19.902], [0.953, 10.056, 19.767], [9.297, 1.792, 22.668], [6.438, 3.281, 17.205], [0.118, 0.342, 23.279], [5.265, 6.407, 18.77], [7.713, 0.864, 15.544], [6.74, 0.107, 21.826], [3.603, 5.566, 19.527], [7.885, 7.079, 18.225], [2.789, 7.34, 23.187], [1.599, 0.21, 21.758], [2.631, 7.077, 20.43], [1.206, 6.818, 21.98], [5.711, 8.761, 21.558], [0.269, 1.772, 21.11], [10.488, 5.072, 21.402], [0.748, 8.786, 22.094], [6.053, 0.343, 19.929], [0.894, 6.186, 16.233], [8.741, 4.641, 17.623], [5.245, 1.983, 12.788], [4.543, 4.022, 13.952], [0.818, 0.595, 13.27], [7.935, 8.572, 13.628], [2.851, 5.903, 11.168], [7.653, 4.465, 10.589], [8.352, 1.598, 17.95], [8.9, 9.443, 18.89], [9.331, 7.798, 15.24], [4.278, 8.463, 15.018], [3.988, 0.326, 15.68], [8.283, 0.211, 13.788], [0.497, 9.549, 14.902], [2.588, 9.112, 12.902], [4.3, 7.092, 16.826], [10.471, 5.342, 14.488], [3.631, 6.589, 13.191], [9.458, 1.796, 12.73]]}, "structure_after_r2SCAN": {"cell_angstrom": [10.5, 10.5, 29.0], "elements": "O O O Si O O Si Si O O O O O O Si O O Si Si O O O Si O O Si Si Si Si O O O Si Si O O O O O O O O O Si O Si O O O O O O Si Si Si O Si O Si O Si O O Si O Si Si O O O O O O O Hf Hf O O O Hf O O O Hf O Hf Hf O O O O Hf O Hf O O Hf O Hf O Hf O O Hf O Hf O O O O O O Hf O O O O Hf Hf Hf O O O O O Hf O Hf O O O Hf Hf Hf O O Hf O Hf O O O O O Yb O Yb O O Gd Yb O O O O O Gd O Gd O Yb O O Gd", "tags": "01010100010011000111100111110000001010000111001100110011100000001111001121211112211112222111111121111222212212222111221122211112121121122122112111111111111111111111", "positions_angstrom": [[1.491, 1.993, 8.724], [2.233, 4.141, 10.209], [9.067, 2.102, 5.218], [3.09, 7.941, 13.903], [9.126, 8.83, 7.376], [3.424, 0.983, 13.271], [10.117, 4.784, 8.1], [3.852, 3.66, 6.387], [1.049, 8.034, 7.442], [5.055, 8.704, 9.953], [8.272, 7.332, 5.375], [5.706, 0.946, 7.945], [7.256, 2.258, 9.467], [0.408, 10.138, 8.865], [5.2, 6.271, 7.001], [8.322, 10.027, 5.18], [3.523, 3.583, 7.947], [0.84, 0.848, 9.848], [0.562, 5.085, 12.919], [0.882, 3.978, 16.782], [9.986, 8.613, 12.448], [2.605, 4.09, 5.474], [10.39, 8.672, 8.378], [0.908, 6.376, 11.855], [8.943, 6.438, 11.519], [6.786, 3.128, 10.741], [6.174, 9.526, 10.8], [9.084, 4.938, 10.936], [1.323, 4.971, 5.849], [8.034, 4.657, 5.572], [4.728, 7.453, 5.996], [4.507, 6.543, 8.449], [7.152, 0.854, 8.696], [3.943, 8.838, 6.291], [2.724, 7.503, 10.03], [4.949, 4.838, 6.297], [10.095, 4.826, 9.67], [9.481, 3.463, 7.396], [6.614, 1.457, 5.499], [8.233, 0.871, 7.477], [0.058, 4.29, 5.11], [7.258, 10.074, 9.652], [2.126, 4.508, 12.954], [3.943, 7.968, 9.116], [1.112, 4.947, 7.477], [1.286, 8.006, 5.83], [10.15, 1.502, 10.655], [2.085, 0.425, 10.867], [4.82, 10.1, 5.865], [6.773, 6.34, 7.262], [5.762, 5.475, 16.192], [10.241, 7.821, 9.763], [9.26, 3.594, 5.778], [5.319, 1.043, 6.354], [2.366, 3.269, 8.955], [9.982, 4.125, 12.085], [2.251, 0.191, 12.497], [9.29, 6.03, 7.46], [9.034, 8.709, 5.751], [0.013, 8.662, 5.102], [8.076, 6.075, 6.379], [2.578, 8.879, 5.441], [1.52, 6.485, 5.352], [8.101, 0.973, 5.854], [6.837, 8.422, 11.738], [3.375, 5.033, 13.907], [10.19, 7.494, 11.352], [7.375, 2.469, 12.116], [3.565, 8.89, 7.87], [4.25, 2.17, 5.958], [5.566, 0.273, 11.581], [5.219, 3.361, 10.998], [6.686, 5.206, 22.997], [9.418, 10.233, 16.218], [3.974, 5.443, 23.096], [1.569, 8.058, 18.742], [2.03, 10.159, 15.864], [2.117, 3.897, 19.745], [5.863, 1.69, 14.881], [4.09, 1.54, 23.136], [7.998, 0.091, 23.138], [0.084, 7.126, 19.883], [3.245, 2.299, 16.16], [4.085, 10.269, 19.097], [7.064, 9.246, 15.721], [6.755, 7.133, 22.31], [1.191, 3.399, 21.527], [5.052, 7.156, 23.529], [10.271, 3.323, 23.116], [0.287, 1.893, 18.121], [3.453, 8.757, 18.008], [9.649, 3.008, 16.828], [5.208, 0.664, 17.488], [2.246, 2.793, 17.874], [8.22, 1.109, 20.636], [1.774, 7.479, 14.711], [9.348, 8.913, 22.932], [2.436, 6.374, 17.787], [6.754, 5.093, 17.867], [2.948, 1.299, 18.998], [9.714, 0.57, 19.175], [7.814, 7.891, 23.703], [8.101, 6.016, 21.165], [8.964, 4.942, 22.69], [5.481, 1.789, 21.703], [6.509, 1.775, 18.565], [2.504, 1.949, 22.054], [4.684, 5.23, 21.282], [0.209, 7.822, 17.317], [2.119, 4.855, 22.533], [2.768, 10.332, 23.296], [8.273, 8.846, 21.221], [6.176, 3.711, 21.548], [3.903, 4.043, 17.856], [3.256, 9.663, 20.918], [6.54, 3.634, 19.618], [10.047, 6.602, 23.176], [3.963, 8.77, 22.766], [4.776, 3.538, 15.933], [8.636, 8.468, 16.77], [4.421, 3.49, 23.611], [5.282, -0.15, 23.256], [7.809, 3.13, 22.595], [8.99, 2.292, 15.091], [3.147, 5.306, 15.463], [8.731, 7.505, 19.733], [0.853, 9.913, 19.582], [9.175, 1.635, 22.473], [6.332, 3.158, 17.112], [-0.004, 0.185, 23.083], [5.178, 6.258, 18.645], [7.692, 0.719, 15.432], [6.618, -0.05, 21.63], [3.496, 5.421, 19.372], [7.798, 6.941, 18.06], [2.667, 7.183, 22.992], [1.477, 0.053, 21.563], [2.524, 6.932, 20.277], [1.083, 6.66, 21.784], [5.588, 8.604, 21.363], [0.15, 1.618, 20.919], [10.361, 4.909, 21.209], [0.625, 8.629, 21.899], [5.938, 0.202, 19.758], [0.846, 6.081, 16.108], [8.644, 4.491, 17.512], [5.253, 1.979, 12.736], [4.559, 3.953, 13.844], [0.82, 0.546, 13.178], [7.927, 8.42, 13.516], [3.002, 5.832, 11.077], [7.619, 4.516, 10.547], [8.261, 1.448, 17.764], [8.812, 9.29, 18.732], [9.31, 7.607, 15.15], [4.27, 8.344, 14.925], [3.987, 0.204, 15.533], [8.27, 0.093, 13.671], [0.445, 9.439, 14.756], [2.611, 9.069, 12.83], [4.235, 6.974, 16.721], [10.51, 5.224, 14.362], [3.652, 6.51, 13.111], [9.428, 1.765, 12.7]]}, "run_times": ["melt and quench of 2 cells with the learned potential PET-MAD, 64 runs (164 atoms): 2,868 to 4,470 s each on 4 vCPUs (AMD EPYC, Intel Xeon).", "r²SCAN relaxation in VASP, 128 runs (164 atoms): 917 to 5,126 s each on 16 vCPUs (AMD EPYC, Intel Xeon).", "HSE06 single point in VASP, 4 runs (164 atoms): 1,371 to 2,022 s each on 16 vCPUs (AMD EPYC, Intel Xeon)."]}